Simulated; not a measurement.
{"formula": "Na3La2PuS6", "space_group": "C2/m", "property": "effective masses", "method": {"name": "r²SCAN+rVV10 without spin–orbit coupling or phonons, as the bare bands' conductivity masses, averaged over each edge's carriers at 300 K", "program": "The DFT code and BoltzTraP2 26.3.1"}, "notes": ["A carrier's mass is the harmonic mean over directions.", "The distance to the next band is the least at one k-point, among the states within 0.1 eV of the edge.", "A density-of-states mass is that of one band with both spins which would hold as many carriers.", "The moments are held in their order, which a real crystal may have lost at 300 K. Another order, even of nearly the same energy, can halve or double a heavy mass.", "Values are capped at 50 mₑ. A heavier mass is only rough, and the interpolation's noise can make it far too light.", "In reality an actinide's 5f bands are much changed by spin–orbit coupling and by correlation, which are left out, so the figures for any edge that is made of them are only a rough guide.", "Coordinates of k are in the reciprocal axes of the conventional cell.", "The remaining notes are on the crystal's structure and ground state.", "A partly filled 5f shell has several states in r²SCAN, and a calculation can end in one that is up to 0.1 eV per atom above the lowest, with another gap and another ranking of the magnetic orders.", "r²SCAN puts the filled 5f levels of plutonium too high and the empty ones too low, so the real gap may be much wider than r²SCAN's.", "With spin–orbit coupling a gap in r²SCAN+rVV10 is usually too narrow, so it needn't be nearer the real one than the gap without.", "r²SCAN+rVV10 can choose the wrong magnetic order, or give one to a crystal that really has none."], "caution": "Some of these results are doubtful; see the notes after them.", "structure": {"cell": {"a": 7.222, "b": 12.472, "c": 6.969, "beta": 110.16}, "sites": [["Na", "2a", 0, 0, 0], ["Na", "4g", 0, 0.334, 0], ["La", "4h", 0, 0.1667, 0.5], ["Pu", "2d", 0, 0.5, 0.5], ["S", "4i", 0.2526, 0, 0.7362], ["S", "8j", 0.2423, 0.3372, 0.7377]], "relaxed_in": "r²SCAN+rVV10", "starting_structure": "a calculated one from the Alexandria database"}, "values": {"electron_mass_mₑ": 21, "electron_masses_by_direction_mₑ": {"along b": 10, "at 4° from [10−1]": 34, "at 7° from [101]": "over 50"}, "electron_density_of_states_mass_mₑ": 13, "effective_density_of_conduction_states_at_300_K_per_cm3": 1.2e+21, "conduction_bottom_at": "near k = (0.22, 0.61, −0.32)", "distance_to_the_next_conduction_band_of_its_spin_eV": 0.01, "distance_to_the_conduction_bottom_of_the_other_spin_eV": 0.53, "hole_mass_mₑ": "over 50", "hole_masses_by_direction_mₑ": {"at 7° from c": 34, "at 7° from the normal to the bc plane": "over 50", "along b": "over 50"}, "hole_density_of_states_mass_mₑ": 11, "effective_density_of_valence_states_at_300_K_per_cm3": 9e+20, "valence_top_at": "zone-boundary point k = (0, 1, 0)", "distance_to_the_next_valence_band_of_its_spin_eV": 0.13, "distance_to_the_valence_top_of_the_other_spin_eV": 1.55}, "ground_state": {"method": "r²SCAN+rVV10", "program": "dft", "energy_above_hull_meV_per_atom": 2, "magnetic_order": "ferromagnetic", "kind_of_order_is_decided_in_this_method": false}, "notes_on_the_results": {"notes": ["Electrons, whose edge lies at a point near k = (0.22, 0.61, −0.32): 10.1 mₑ along b, 33.8 at 4° from [10−1] and 93 at 7° from [101], with a harmonic mean of 21.5. Their density-of-states mass, that of one band with both spins which would hold as many carriers as all their valleys do, is 13.2 mₑ. At the edge's own wavevector, the next band of its spin lies 0.15 eV higher. Among the states within 0.1 eV of the edge, that vertical distance falls to about 0.01 eV. The other spin's edge lies about 0.53 eV higher.", "Holes, whose edge lies at the zone-boundary point k = (0, 1, 0): 33.6 mₑ at 7° from c, 85 at 7° from the normal to the bc plane and 250 along b, with a harmonic mean of 66. Their density-of-states mass, that of one band with both spins which would hold as many carriers as all their valleys do, is 10.8 mₑ. At the edge's own wavevector, the next band of its spin lies 0.21 eV lower. Among the states within 0.1 eV of the edge, that vertical distance falls to about 0.13 eV. The other spin's edge lies about 1.55 eV lower.", "HSE06 puts the conduction bottom at zone-boundary point k = (0, 1, 0), so the electrons' masses may differ from these.", "HSE06 puts the valence top at Γ, so the holes' masses may differ from these.", "The gap of these bands, 0.96 eV, is well under HSE06's, 2.53, so their edges may be other states than the real ones, or have other shapes.", "The remaining notes are on the crystal's structure and ground state.", "The ground state's moments on plutonium are the spins alone, without the orbital moments that spin–orbit coupling brings. The real moments on plutonium, and their order, may be quite different, or they may vanish.", "The magnetic order is undecided, since the lowest states are too close to rank with confidence."], "on_the_method": {"known_error": "We have no test on magnets or on bands as narrow as its electrons' and holes', whose masses depend strongly on the functional, and whose real carriers often hop as small polarons."}}, "run_times": {"this_property": ["r²SCAN+rVV10 single point with band energies, 5 runs (12 atoms, 192 k-points, spin-polarised): from 70 s (bands at 1 k-point) to 2.2 min (bands at 320 k-points) on 16 vCPUs (Intel Xeon), summing to 7.6 min.", "BoltzTraP2, band interpolation and Boltzmann transport (12 atoms, 6 bands, 279 irreducible k-points): 4 s on 4 vCPUs (AMD EPYC).", "Together these used 2.0 vCPU-hours."]}}